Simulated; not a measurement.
{"reaction": "AlEt2 → AlEt + Et", "what": "Loss of Et from diethylaluminium as a radical, in the gas", "ligands": {"Et": "ethyl"}, "about": "Each species is calculated as one uncharged molecule in vacuum, in its lowest form found, whatever its form in a real solid, liquid or vapour. Molecules are chosen to fill series, and some have never been made.", "series": ["Loss of Et from MEt2 as a radical, in the gas", "Loss of X from AlX2 as a radical, in the gas", "Loss of Et from AlEtₙ as a radical, in the gas"], "method": {"program": "The DFT code, in Gaussian basis sets, with all electrons and scalar relativity (X2C).", "structures": "Shapes, conformers and spins were searched with the learned potential OrbMol-v2. The lowest few of each spin were then relaxed in PBE0-D3(BJ), which also gave the harmonic vibrations. That used x2c-TZVPPall on C and H, and the energies' basis on other atoms.", "energies": "Single points on those structures, each with a search for lower electronic states, in x2c-TZVPPall (quadruple zeta from K on) with added diffuse functions, and with no counterpoise correction. Open shells are unrestricted, and so is a singlet where that lowers it. Each species has the spin that is lowest in ωB97M-V, which is the main method. ωB97M(2) is a double hybrid.", "CCSD(T)": "On restricted Hartree–Fock orbitals, in x2c-TZVPPall, plus MP2's change on going to x2c-QZVPPall with added diffuse functions. Hf to Hg instead have cc-pwCVTZ-PP and cc-pwCVQZ-PP, with core potentials. The valence is correlated, with any shells just under it, and the rest is frozen. It isn't extrapolated to a complete basis.", "thermal_terms": "An ideal gas at 1 bar, of rigid rotors with PBE0-D3(BJ)'s unscaled harmonic vibrations. The entropy of modes under about 100 cm⁻¹ is damped by Grimme's formula. Only one conformer counts, so entropies and free energies of floppy molecules are rough. All the methods share these terms, and the spin–orbit shift.", "charges_and_bond_orders": "Intrinsic charges and spin populations come from the DFT code's own form of intrinsic atomic orbitals, and bond orders are Wiberg–Mayer indices in similar orbitals.", "spin_orbit_coupling": "Only degenerate radicals' first-order lowering is counted, from their PBE0 orbitals, or for a free atom from the DFT code's built-in PBE atom."}, "check_against_measurements": "This reaction counts as unchecked, as the check had too few cases like it. On 36 measured main-group bond enthalpies (nearly all to H, halogens or alkyls, and none of them to Ga or In), ωB97M-V is off by a mean of 10 kJ/mol (3.1%), and passes the marks that were set beforehand.", "check_of_the_search": "Of 139 random reactions that were searched again, with 2.5 times the effort and other random starts, 0 of 263 species and 2 of 32 saddles came out over 4 kJ/mol lower. The largest fall in a barrier was 41 kJ/mol (13%). The reaction enthalpies moved by a mean of 0.1 kJ/mol (0.04%). That leaves out 1 whose repeat hadn't ended.", "products_less_reactants": {"enthalpy_at_298_K_kJ_per_mol": {"ωB97M-V": 155.1, "PBE0-D3(BJ)": 173.5, "r²SCAN-D4": 175.0, "ωB97M(2)": 162.3, "CCSD(T)": 159.7}, "agreement": "The 5 values agree on its sign. They span 20 kJ/mol, or 13% of ωB97M-V's.", "its_parts_kJ_per_mol": {"ωB97M-V electronic energy": 166.9, "spin–orbit shift": 0.0, "PBE0-D3(BJ) zero-point energy": -14.8, "heating to 298 K": 3.0}, "PBE0-D3(BJ)_entropy_at_298_K_J_per_mol_K": 175, "ωB97M-V_Gibbs_energy_at_1_bar_kJ_per_mol": {"298 K": 103, "500 K": 66, "700 K": 29}, "D3(BJ)_dispersion's_part_of_PBE0's_value_kJ_per_mol": 5.9}, "the_broken_bond_in_PBE0-D3(BJ)": {"ligand": "Et", "distances_Å": {"Al–C": 1.98}, "bond_order": 0.86, "relaxed_force_constant_N_per_m": 195, "ligand's_intrinsic_charge_e": -0.36, "ligand's_Bader_charge_e": -0.74, "electronic_energy_to_part_the_unrelaxed_fragments_kJ_per_mol": 222, "their_relaxation_afterwards_kJ_per_mol": {"the rest": -1, "the ligand": -37}}, "ceilings_on_the_rate": {"method": "A rough ceiling, as no path was searched: the equilibrium constant, times the rate at which the two products would rejoin if every collision of hard spheres 5 Å across did so, and at most kT/h. A barrier to rejoining, a change of spin or the need to line up makes the real rate lower, perhaps by powers of ten. It's the forward rate alone, in the high-pressure limit, so a small molecule at a reactor's pressure can be far slower, and a surface far faster. The rates aren't checked against measurements, and an error of 10 kJ/mol changes one 8-fold at 300 °C. The methods share their entropies, whose error can be tenfold too, and isn't in the spread.", "200 °C": {"log10_of_the_rate_per_s": {"ωB97M-V": 2.1, "PBE0-D3(BJ)": 0.1, "r²SCAN-D4": -0.1, "ωB97M(2)": 1.3, "CCSD(T)": 1.6}, "spread_across_methods_in_powers_of_ten": 2.2, "in_ωB97M-V": {"set_by": "the products' parting", "ΔH_kJ_per_mol": 154, "log10_of_the_prefactor_of_exp(−ΔH/RT)_per_s": 19.2}}, "300 °C": {"log10_of_the_rate_per_s": {"ωB97M-V": 5.1, "PBE0-D3(BJ)": 3.5, "r²SCAN-D4": 3.3, "ωB97M(2)": 4.5, "CCSD(T)": 4.7}, "spread_across_methods_in_powers_of_ten": 1.8, "in_ωB97M-V": {"set_by": "the products' parting", "ΔH_kJ_per_mol": 154, "log10_of_the_prefactor_of_exp(−ΔH/RT)_per_s": 19.1}}, "400 °C": {"log10_of_the_rate_per_s": {"ωB97M-V": 7.3, "PBE0-D3(BJ)": 5.8, "r²SCAN-D4": 5.7, "ωB97M(2)": 6.7, "CCSD(T)": 6.9}, "spread_across_methods_in_powers_of_ten": 1.5, "in_ωB97M-V": {"set_by": "the products' parting", "ΔH_kJ_per_mol": 153, "log10_of_the_prefactor_of_exp(−ΔH/RT)_per_s": 19.1}}}, "species": [{"species": "AlEt2", "name": "diethylaluminium", "formula": "C4H10Al", "spin": "doublet", "⟨S²⟩_in_ωB97M-V": 0.751, "starts_relaxed": {"by the learned potential": 32, "by DFT, until clearly higher": 3}, "in_PBE0-D3(BJ)": {"bonds_to_the_centre": [{"ligand": "Et", "count": 2, "distances_Å": {"Al–C": 1.98}, "bond_order": 0.86, "relaxed_force_constant_N_per_m": 195, "ligand's_intrinsic_charge_e": -0.36}], "angles_degrees": {"C–Al–C": [116]}, "centre's_charge_e": {"intrinsic": 0.71, "Bader": 1.47}, "centre's_intrinsic_spin_population": 0.8, "dipole_moment_D": 0.56, "highest_filled_level_eV": -4.94, "orbital_gap_eV": 3.11, "zero_point_energy_kJ_per_mol": 335.4, "entropy_at_298_K_J_per_mol_K": 369, "strongest_harmonic_infrared_bands_[cm⁻¹,km/mol]": [[593, 50], [2998, 43], [3034, 138], [3094, 52], [3108, 61]], "atoms_Å": "Al 0.000 0.000 0.000; C 2.149 -1.447 -1.561; C 1.877 -0.430 -0.459; H 1.711 -1.133 -2.512; H 3.218 -1.599 -1.731; H 1.716 -2.421 -1.323; H 2.348 0.534 -0.698; H 2.347 -0.746 0.483; C -1.675 1.776 1.787; C -0.256 1.355 1.421; H -1.692 2.529 2.580; H -2.202 2.197 0.929; H -2.268 0.927 2.134; H 0.337 2.225 1.107; H 0.269 0.959 2.302"}}, {"species": "AlEt", "name": "ethylaluminium", "formula": "C2H5Al", "spin": "singlet", "spins_tried": ["singlet", "triplet"], "starts_relaxed": {"by the learned potential": 22, "by DFT, until clearly higher": 6}, "in_PBE0-D3(BJ)": {"bonds_to_the_centre": [{"ligand": "Et", "count": 1, "distances_Å": {"Al–C": 1.998}, "bond_order": 0.84, "relaxed_force_constant_N_per_m": 182, "ligand's_intrinsic_charge_e": -0.42}], "centre's_charge_e": {"intrinsic": 0.43, "Bader": 0.8}, "dipole_moment_D": 0.82, "highest_filled_level_eV": -5.45, "orbital_gap_eV": 3.98, "zero_point_energy_kJ_per_mol": 164.8, "entropy_at_298_K_J_per_mol_K": 289, "strongest_harmonic_infrared_bands_[cm⁻¹,km/mol]": [[539, 63], [915, 28], [2989, 33], [3025, 62], [3087, 68]], "atoms_Å": "Al 0.000 0.000 0.000; C -1.887 2.283 -0.106; C -0.503 1.887 0.420; H -1.953 2.181 -1.193; H -2.676 1.655 0.317; H -2.148 3.318 0.130; H -0.455 2.032 1.509; H 0.265 2.557 0.006"}}, {"species": "Et", "name": "ethyl radical", "formula": "C2H5", "smiles": "[CH2]C", "spin": "doublet", "⟨S²⟩_in_ωB97M-V": 0.753}], "run_times": ["search over shapes, conformers and spins, with the learned potential OrbMol-v2, 3 runs (7 to 15 atoms): 14 to 37 s each on 4 vCPUs (AMD EPYC, Intel Xeon).", "PBE0-D3(BJ) relaxations and vibrations, in the DFT code, 3 runs (7 to 15 atoms): 20 to 133 s each on 4 vCPUs (AMD EPYC).", "single points in four functionals, with PBE0's charges and bond orders, in the DFT code, 3 runs (7 to 15 atoms): 19 to 72 s each on 4 vCPUs (AMD EPYC).", "CCSD(T) in a triple-zeta basis, and MP2 in a quadruple-zeta one, in the DFT code (15 atoms): 125 s on 16 vCPUs (AMD EPYC).", "CCSD(T) in a triple-zeta basis, and MP2 in a quadruple-zeta one, in the DFT code (8 atoms): 14 s on 8 vCPUs (Intel Xeon).", "CCSD(T) in a triple-zeta basis, and MP2 in a quadruple-zeta one, in the DFT code (7 atoms): 9 s on 4 vCPUs (AMD EPYC).", "PBE0-D3(BJ) single points of the two unrelaxed fragments, in the DFT code (8 atoms): 13 s on 4 vCPUs (AMD EPYC)."]}